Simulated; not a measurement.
{"formula": "Ag4InF7", "space_group": "P-1", "property": "relaxed structure and formation energy", "method": {"name": "r²SCAN", "program": "dft", "known_error": "On oxides and halides in our tests, it missed measured formation enthalpies by 0.07 eV per atom and volumes by 1% on average. Its competing phases and elements may have used any of our builds. Put on one zero, their energies agreed within 0.13 meV per atom in nine of ten, but about one magnetic run in fifty ended in another state."}, "notes": ["The hull is built from a list of measured and predicted phases of these elements, in the same method. Most of those were relaxed by a learned potential and then loosely by DFT, which in a few left the potential's cell as it was.", "In our tests the cohesive energies of 22 transition metals missed by 0.4 eV per atom on average, and a compound carries its elements' errors in proportion.", "A label such as Ag1 counts that element's sites, in the structure's order.", "The formation energy is relative to fcc Ag, tetragonal In and F₂ molecules.", "r²SCAN puts Cu's and Ag's filled d levels too high, so such a compound's gap is typically 1 to 2 eV too narrow, and can close."], "caution": "Some of these results are doubtful; see the notes after them.", "values": {"formation_energy_eV_per_atom": -1.677, "energy_above_hull_meV_per_atom": 48, "cohesive_energy_eV_per_atom": 3.35, "band_gap_eV": 0.7, "gap_is_direct": false, "least_direct_gap_eV": 0.72, "density_g_per_cm3": 6.52, "volume_Å3_per_atom": 14.42, "magnetic_order": "none", "dimensions_of_bonding": 3, "is_polar": false, "nearest_neighbours_Å": {"In–F": 2.06, "Ag–F": 2.21}, "neighbours": {"Ag1": "8 F at 2.21 to 3.10 Å and 4 Ag at 2.84 to 3.15 Å [1 more F at 3.62 Å]", "Ag2": "7 F (2 at 2.25 to 2.31 and 5 at 2.63 to 2.92 Å, the nearest two 169° apart) and 5 Ag at 2.84 to 3.15 Å [1 more F at 3.38 Å]", "In": "6 F (2 at 2.06, 2 at 2.07 and 2 at 2.08 Å) [InF₆ octahedron, angles 86 to 94°]", "F1": "2 In at 2.07 Å (180° apart)", "F2": "1 In at 2.08 Å and 3 Ag (1 at 2.31, 1 at 2.52 and 1 at 2.63 Å)", "F3": "1 In at 2.06 Å and 2 Ag at 2.25 and 2.78 Å", "F4": "7 Ag (2 at 2.21 to 2.25 and 5 at 2.64 to 2.90 Å, the nearest two 173° apart)"}, "shortest_distances_of_other_pairs_Å": {"Ag–In": 3.43}, "lowest_mixture_of_other_formulas": [{"formula": "Ag2InF5", "space_group": "Pnma", "share_of_atoms": 0.667, "formation_energy_eV_per_atom": -2.009, "structure_is_from": "Alexandria"}, {"formula": "AgF", "space_group": "P6_3/mmc", "share_of_atoms": 0.333, "formation_energy_eV_per_atom": -1.159, "structure_is_from": "our own calculations"}], "energy_above_that_mixture_meV_per_atom": 48}, "structure": {"cell": {"a": 4.141, "b": 5.452, "c": 8.52, "alpha": 90.06, "beta": 97.98, "gamma": 114.43}, "sites": [["Ag", "2i", 0.3044, 0.6512, 0.7035], ["Ag", "2i", 0.52, 0.1956, 0.6236], ["In", "1a", 0, 0, 0], ["F", "1d", 0.5, 0, 0], ["F", "2i", -0.0067, 0.8282, 0.2185], ["F", "2i", 0.2355, 0.3676, 0.1292], ["F", "2i", -0.125, 0.702, 0.5402]], "relaxed_in": "r²SCAN", "before_relaxation": {"source": "a calculated one from the Alexandria database", "space_group": "P-1", "cell": {"a": 4.247, "b": 6.834, "c": 8.279, "alpha": 105.65, "beta": 99.57, "gamma": 106.82}, "sites": [["Ag", "2i", 0.2179, 0.5343, 0.7068], ["Ag", "2i", 0.3601, 0.1392, 0.6332], ["In", "1a", 0, 0, 0], ["F", "1d", 0.5, 0, 0], ["F", "2i", 0.0341, 0.8971, 0.2167], ["F", "2i", 0.1998, 0.3268, 0.1617], ["F", "2i", 0.2563, 0.737, 0.5029]]}}, "notes_on_the_results": {"notes": ["DFT reaches this structure both by itself and after a learned potential has taken the relaxation's first steps. No distortion of lower symmetry was looked for, except any that an order of spins or orbitals brings, so the crystal may be unstable against one.", "The crystal's relaxation moved far from the starting structure.", "Through its 8 F, Ag1 shares faces with 3 Ag and 1 In, edges with 6 Ag and 1 In, and corners with 6 Ag and 1 In. Through its 7 F, Ag2 shares faces with 3 Ag, edges with 8 Ag, and corners with 5 Ag and 3 In. Through its 6 F, In shares faces with 2 Ag, edges with 2 Ag, and corners with 8 Ag and 2 In (In–F–In 180°).", "The AgF in the mixture lies 20 meV per atom below a measured form, which is in space group Fm-3m (COD 9008598).", "No lower state came from starting with parallel or opposed spins.", "The band gap is indirect, from a point near k = (−0.05, 0.15, 0.23) to Γ. At their nearest, the two edges' k-points lie 0.24 Å⁻¹ apart. The least direct gap lies at Γ. Here k is in the reciprocal axes of the conventional cell."]}, "run_times": {"relaxation_and_ground_state": ["The learned potential PET-MAD, first guess at the structure, which DFT may not use (12 atoms): 28 s on 4 vCPUs (Intel Xeon).", "r²SCAN single point, 2 runs (12 atoms): 12 s (80 k-points, light settings) and 19 s (60 k-points, spin-polarised) on 4 vCPUs (AMD EPYC).", "r²SCAN single point, 6 runs (12 atoms): from 7 s (80 k-points, spin-polarised, light settings) to 13 s (256 k-points) on 16 vCPUs (AMD EPYC), summing to 59 s.", "r²SCAN relaxation, 3 runs (12 atoms): from 7 s (72 k-points, 2 steps) to 16 s (120 k-points, 7 steps) on 16 vCPUs (AMD EPYC), summing to 36 s.", "r²SCAN single point with band energies, 2 runs (12 atoms, 140 k-points): 7 s (bands at 22 k-points) and 12 s (bands at 385 k-points) on 16 vCPUs (AMD EPYC).", "Together these used 34 vCPU-minutes."]}}